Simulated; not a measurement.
{"formula": "LiH", "space_group": "Fm-3m", "property": "the elastic constants, and the bulk, shear and Young's moduli", "method": {"name": "small strains, starting from the crystal as relaxed in BLYP", "program": "our DFT code", "run_in": "BLYP", "as_run": ["Our DFT code strained the relaxed crystal, in BLYP."], "in_general": "The cell is strained slightly along each independent direction, its atoms are relaxed, and the elastic constants are read from the stresses, in the ground state's own method and magnetic order. The moduli are Hill's means for a dense polycrystal at 0 K. They say how a perfect crystal gives at first, and nothing of when it yields or breaks. Our DFT code, VASP or ABINIT gives the forces and stresses, and our own scripts fit the constants to them. Outside our DFT code they also relax the atoms, and they correct VASP's stress for its cutoff."}, "notes": ["Our DFT code strained the relaxed crystal, in BLYP."], "structure": {"cell": {"a": 4.026}, "sites": [["Li", "4a", 0, 0, 0], ["H", "4b", 0.5, 0.5, 0.5]], "relaxed_in": "BLYP", "starting_structure": "a measured one, of the deuterated compound, from the Crystallography Open Database"}, "values": {"bulk_modulus_in_GPa": 35, "shear_modulus_in_GPa": 39, "Young's_modulus_in_GPa": 86}, "notes_on_the_results": {"notes": ["Elastic constants in GPa (atoms relaxed under strains of about 1%): C₁₁ = 70.5, C₁₂ = 17.0, C₄₄ = 50.7.", "A polycrystal, by Hill's mean: bulk modulus 34.9 GPa, shear modulus 39.2 GPa, Young's modulus 85.6 GPa, Poisson's ratio 0.09."]}, "run_times": {"this_calculation": ["Our DFT code, BLYP relaxation in a fixed cell for the elastic constants, 2 runs (2 atoms, 10×10×10 k-mesh, 1 step): 1 s each on 4 vCPUs (Intel Xeon)."]}}